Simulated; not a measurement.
{"formula": "Ga4SnSe7", "space_group": "Pc", "property": "a U for most anions' p and metals' d shells, and the gap", "method": {"name": "ACBN0, starting from the crystal as relaxed in r²SCAN+rVV10", "program": "Octopus 16.4; Quantum ESPRESSO 7.5", "run_in": "PBEsol+U by ACBN0", "as_run": ["Octopus calculated a U, less its J, for each shell below, from its own orbitals and occupations by ACBN0, self-consistently in PBEsol, without spin or spin–orbit coupling and with no atom moved."], "by_quantity": ["band gap: PBEsol with ACBN0's U's"], "in_general": "ACBN0 gives most anions' p shells and most metals' filled or filling d shells a U, from their Hartree–Fock energy, self-consistently in PBEsol without spin–orbit coupling. Its orbitals aren't orthogonalised, which can change gaps by 1 eV. A magnet starts from its ground state's order, and its orbitals' states aren't searched. On 67 crystals, four magnetic, our tests missed measured gaps by 0.5 eV on average, and by up to 2.4. Octopus calculates the U's and the bands, and Quantum ESPRESSO checks the gap with the same U's. Our own scripts read the gaps from them."}, "notes": ["Octopus calculated a U, less its J, for each shell below, from its own orbitals and occupations by ACBN0, self-consistently in PBEsol, without spin or spin–orbit coupling and with no atom moved.", "The band edges were sought on the k-mesh, and at the ground state's own edges and nearest valleys."], "values": {"band_gap_by_ACBN0_in_eV": 2.16, "mean_U_of_the_most_electronegative_anion's_p_shell_by_ACBN0_in_eV": 4.3}, "structure": {"cell": {"a": 7.592, "b": 6.676, "c": 13.044, "beta": 106.78}, "sites": [["Ga", "2a", 0, 0.0614, 0], ["Ga", "2a", 0.2489, 0.4238, 0.5076], ["Ga", "2a", 0.3726, 0.2476, 0.2429], ["Ga", "2a", 0.5031, 0.073, 0.0028], ["Sn", "2a", 0.847, 0.3685, 0.1936], ["Se", "2a", 0.0909, 0.0583, 0.194], ["Se", "2a", 0.2115, 0.2444, 0.9232], ["Se", "2a", 0.3727, 0.413, 0.695], ["Se", "2a", 0.487, 0.2683, 0.4393], ["Se", "2a", 0.6096, 0.0537, 0.1965], ["Se", "2a", 0.7293, 0.2676, 0.9535], ["Se", "2a", 0.9539, 0.2745, 0.4344]], "relaxed_in": "r²SCAN+rVV10", "starting_structure": "a measured one from the Crystallography Open Database"}, "notes_on_the_results": {"notes": ["Hubbard U: Ga1 3d 19.89, Ga2 3d 19.90, Ga3 3d 19.89, Ga4 3d 19.88, Sn 4d 17.17, Se1 4p 4.26, Se2 4p 4.56, Se3 4p 4.03, Se4 4p 4.45, Se5 4p 4.25, Se6 4p 4.09 and Se7 4p 4.20 eV. No other shell gets one. A state counts towards a U by its share on that shell, so the U is smaller, often by half, where the shell's band mixes with another.", "Band gap: those U's give 2.16 eV (Quantum ESPRESSO, which checks it, gives 2.17 eV). It is indirect, and the least direct one is 2.29 eV. In plain PBEsol, on the same structure, the gap is 1.66 eV."]}, "run_times": {"this_calculation": ["Octopus, PBEsol ACBN0 self-consistent DFT+U ground state with a second run without U (24 atoms, 2×2×2 k-mesh, 40×46×78 real-space grid): 2.8 h on 32 vCPUs (Intel Xeon)."]}}